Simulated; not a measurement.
{"formula": "Li2PbRh2O6", "space_group": "C2/m", "property": "orbital make-up of the electronic states", "method": {"name": "r²SCAN, with Löwdin's projections of the states", "program": "our DFT code", "known_error": "In our tests on 61 crystals, our DFT code and VASP agreed within 0.05 eV on a centre and 1 point on a share nine times in ten, but another choice of orbitals often changes a share by 10 to 60% of itself, and typically moves a centre by 0.1 eV, or by 0.3 for an early metal's d and 0.7 for a metal's p."}, "notes": ["Our DFT code projects the states on free atoms' orbitals, made orthogonal by Löwdin's method, and our own script averages over energy, so counts and shares are approximate.", "A shell's centre is the mean energy of the middle 80% of its filled states, over all its element's atoms, and its marks are the means around their 10% and 90% points. Its count includes its share of the bonds, so a formally empty shell has one too.", "What a shell has below the lowest energy that is counted, as in the 2s bands of N, O and F, is left out, so its count can be short.", "Energies are from the valence-band top, and states are counted down to −12 eV, or −17 for Pb 6s. A shell may have gaps between its marks, so its centre is a mean and needn't be a level. Weight in a distant band can pull a mark far out, and the centre too.", "The shares of the highest filled and the lowest empty state are means over any states that are degenerate with them. Those within 0.3 eV can differ, since a flatter band nearby can outweigh that state.", "The rest of the states lies in shells that aren't named, such as most elements' outer s, or in no orbital, as between the atoms. Most metals' empty p shells aren't projected on, so their neighbours' counts and shares take in part of that weight.", "These states are calculated without spin–orbit coupling, which would split Pb 6p.", "The remaining notes are on the crystal's structure and ground state.", "In our tests on compounds of Rh, Ir, Pd, Pt or Au with oxygen or a halogen, the gap in r²SCAN was typically 30 to 50% narrower than HSE06's, which may itself be too wide."], "values": {"filled_shells": {"Pb 6s": {"electrons_per_atom": 1.2, "centre_eV": -6.94, "lower_mark_eV": -8.6, "upper_mark_eV": -1.2}, "Pb 6p": {"electrons_per_atom": 0.8, "centre_eV": -5.07, "lower_mark_eV": -6.3, "upper_mark_eV": -2.2}, "Rh 4d": {"electrons_per_atom": 7.3, "centre_eV": -2.37, "lower_mark_eV": -5.9, "upper_mark_eV": -0.3}, "O 2p": {"electrons_per_atom": 4.9, "centre_eV": -3.92, "lower_mark_eV": -6.0, "upper_mark_eV": -1.4}}, "shares_within_0.3_eV_of_the_valence_band_top_percent": {"Rh 4d": 63, "O 2p": 34, "Pb 6p": 1, "the rest": 2}, "shares_within_0.3_eV_of_the_conduction_band_bottom_percent": {"O 2p": 47, "Pb 6s": 19, "Rh 4d": 14, "the rest": 20}, "shares_of_the_highest_filled_state_percent": {"Rh 4d": 60, "O 2p": 38, "Pb 6p": 1, "the rest": 2}, "shares_of_the_lowest_empty_state_percent": {"O 2p": 43, "Pb 6s": 17, "Rh 4d": 15, "the rest": 25}}, "structure": {"cell": {"a": 5.402, "b": 9.632, "c": 5.039, "beta": 101.73}, "sites": [["Li", "4g", 0, 0.2424, 0], ["Pb", "2c", 0, 0, 0.5], ["Rh", "4h", 0, 0.336, 0.5], ["O", "4i", 0.3151, 0, 0.2925], ["O", "8j", 0.2154, 0.1823, 0.7177]], "relaxed_in": "r²SCAN", "starting_structure": "a calculated one from the Alexandria database"}, "ground_state": {"method": "r²SCAN", "program": "our DFT code", "energy_above_hull_meV_per_atom": 77, "magnetic_order": "none"}, "run_times": {"this_property": ["Our DFT code, r²SCAN single point with density of states (11 atoms, 180 k-points, 1,584-point k-mesh for the density of states): 25 s on 16 vCPUs (Intel Xeon)."]}}